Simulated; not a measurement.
{"film": "amorphous InGaZnO₄ of low density (5.24 g/cm³)", "defect": "none", "method": "Plane-wave PAW DFT in VASP 6.6.1, with the potentials In_d, Ga_d_GW, Zn, O and H, at 450 eV, in a periodic amorphous cell of about 72 metal atoms, made self-consistent at the one k-point (¼, ¼, ¼). Each run begins with a rough one in PBEsol, which in a charged cell gives a BRMIX warning, as it starts from neutral atoms. Every run is a single point at a structure that r²SCAN relaxed in our DFT code, in a cell that a learned potential had quenched. The O K edge is the absorption of X-rays by one O's 1s electron, in the dipole approximation, as the mean of three polarisations. The cell is made self-consistent, without spin, with a whole 1s electron or half of one taken from that O and from the cell, in the meta-GGA r²SCAN or LAK. With that density held, the empty levels are found at four special k-points. A line's energy is its level, plus the cost in total energy of the whole hole in the same functional, plus one constant for each method, which puts crystalline ZnO's highest peak at 537.6 eV, the median of seven published spectra, which span 1.1 eV. Lines are Gaussians, 1 eV wide at half height, and there are no vibrations or excitations of a second electron. Everything is for 528 to 548 eV. The edge is where the cross-section first reaches 0.25 Mb, the mean energy is weighted by it, and a peak is a maximum that stands out by 3% of the highest. An initial-state shift is the depth of r²SCAN's 1s level with no hole, less the mean in the perfect cell. The O were drawn at random. In, Ga and Zn count as bonded to O within 2.65, 2.35 and 2.5 Å, and to H within 2.45, 2.2 and 2.25, and H to O within 1.3.", "film's_making": "The film is modelled by 8 cubic, periodic and stoichiometric cells of 168 atoms, with no surface and no hydrogen of their own. A learned potential cooled each from a melt, at 10 K/ps from 1,900 to 700 K, in a swollen box that it then released, which left it less dense, with wider voids. r²SCAN relaxed the cells to zero pressure, though a cube keeps a shear stress of about 1 GPa, and aged them: it put a vacancy (neutral, and +2) or a proton at each O, or a hydride beside each metal atom, relaxed, undid that and relaxed again, and kept any form that was over 0.04 eV lower with no O–O or metal–metal bond. A wider search can still find lower ones. A sputtered or ALD film isn't made so, and its structure may differ.", "known_errors": "At three sites in r²SCAN with a whole hole, a 3×3×3 mesh in place of the four k-points changed the cross-section by 1% on average, and moved the edge and peaks by at most 0.1 eV, though a faint peak can come or go. No larger cell was tried, and no second code has repeated a spectrum.", "lab_check": "Six measured peaks of crystalline β-Ga₂O₃, In₂O₃ and Mg(OH)₂ were compared with our nearest ones. On the scale that we had fixed beforehand, from the highest peaks of ZnO and MgO, r²SCAN's with a whole hole were 1.0 eV off on average, or 30% of the peaks' spacing, which misses our bar of 15%. That matched different peaks of MgO, so after seeing the spectra we set the scale here on ZnO alone. On it the miss is 0.5 eV (15%) with a whole hole in either functional, which is no fresh test. Half a hole does as well on the oxides, but gives no separate first peak in the hydroxide. The heights weren't checked, and we found no measured spectrum of a film like these or of a defect.", "series": "O K edges: perfect cells of amorphous InGaZnO₄ of low density (5.24 g/cm³)", "cell": {"name": "cell 1", "atoms": "In24 Ga24 Zn24 O96", "side_Å": 13.43, "film's_density_g/cm³": 5.24}, "atoms": [{"O": "atom 75", "neighbours_(and_how_many_O_each_metal_has)": "Ga at 1.83 Å (4 O), Ga at 1.89 Å (5 O), Ga at 1.95 Å (5 O)", "initial-state_shift_in_r²SCAN_eV": -0.06, "cross-section_in_Mb_at_every_0.5_eV_from_528_eV": {"r²SCAN, whole hole": "0.00 0.00 0.00 0.00 0.00 0.00 0.01 0.03 0.07 0.16 0.29 0.43 0.67 1.04 1.25 1.12 0.83 0.81 0.81 0.63 0.55 0.64 0.77 0.79 0.72 0.68 0.72 0.77 0.73 0.59 0.51 0.49 0.45 0.41 0.38 0.36 0.36 0.34 0.31 0.28 0.28"}, "peaks_in_eV_(and_Mb)": {"r²SCAN, whole hole": "535.0 (1.25), 536.8 (0.83), 539.3 (0.80), 541.6 (0.77)", "r²SCAN, half a hole": "535.3 (1.09), 536.5 (1.01), 539.4 (0.90), 541.5 (0.97)", "LAK, whole hole": "535.1 (1.21), 539.4 (0.76), 541.6 (0.74)"}, "edge_eV": {"r²SCAN, whole hole": 532.86, "r²SCAN, half a hole": 533.12, "LAK, whole hole": 532.86}, "mean_energy_eV": {"r²SCAN, whole hole": 539.19, "r²SCAN, half a hole": 539.66, "LAK, whole hole": 539.2}}, {"O": "atom 167", "neighbours_(and_how_many_O_each_metal_has)": "Ga at 1.91 Å (4 O), Zn at 1.95 Å (4 O), In at 2.17 Å (5 O)", "initial-state_shift_in_r²SCAN_eV": 0.46, "cross-section_in_Mb_at_every_0.5_eV_from_528_eV": {"r²SCAN, whole hole": "0.00 0.00 0.00 0.00 0.00 0.01 0.05 0.16 0.39 0.73 1.03 1.12 1.02 1.00 0.84 0.60 0.55 0.63 0.68 0.62 0.53 0.51 0.53 0.56 0.57 0.57 0.57 0.53 0.44 0.38 0.37 0.37 0.37 0.36 0.35 0.37 0.36 0.34 0.34 0.35 0.37"}, "peaks_in_eV_(and_Mb)": {"r²SCAN, whole hole": "533.4 (1.13), 537.0 (0.68), 540.6 (0.57)", "r²SCAN, half a hole": "534.3 (1.13), 536.8 (0.87), 540.8 (0.73)", "LAK, whole hole": "533.2 (1.10), 536.9 (0.66), 540.6 (0.56)"}, "edge_eV": {"r²SCAN, whole hole": 531.74, "r²SCAN, half a hole": 531.64, "LAK, whole hole": 531.64}, "mean_energy_eV": {"r²SCAN, whole hole": 538.36, "r²SCAN, half a hole": 538.57, "LAK, whole hole": 538.3}}, {"O": "atom 155", "neighbours_(and_how_many_O_each_metal_has)": "Zn at 1.95 Å (4 O), In at 2.05 Å (5 O), In at 2.07 Å (5 O)", "initial-state_shift_in_r²SCAN_eV": -0.47, "cross-section_in_Mb_at_every_0.5_eV_from_528_eV": {"r²SCAN, whole hole": "0.00 0.00 0.00 0.00 0.02 0.07 0.15 0.29 0.60 0.92 0.96 0.76 0.61 0.59 0.59 0.66 0.75 0.69 0.62 0.64 0.64 0.66 0.73 0.66 0.58 0.56 0.53 0.49 0.46 0.39 0.33 0.31 0.31 0.31 0.32 0.32 0.29 0.29 0.29 0.29 0.30"}, "peaks_in_eV_(and_Mb)": {"r²SCAN, whole hole": "532.8 (0.99), 536.0 (0.75), 539.0 (0.73)", "r²SCAN, half a hole": "532.8 (0.95), 535.8 (0.80), 537.4 (0.80), 539.0 (0.86)", "LAK, whole hole": "532.6 (0.94), 535.7 (0.73), 538.9 (0.69)"}, "edge_eV": {"r²SCAN, whole hole": 531.39, "r²SCAN, half a hole": 531.31, "LAK, whole hole": 531.27}, "mean_energy_eV": {"r²SCAN, whole hole": 538.18, "r²SCAN, half a hole": 538.41, "LAK, whole hole": 538.1}}, {"O": "atom 109", "neighbours_(and_how_many_O_each_metal_has)": "Ga at 1.86 Å (4 O), Zn at 1.95 Å (4 O), In at 2.11 Å (5 O)", "initial-state_shift_in_r²SCAN_eV": -0.18, "cross-section_in_Mb_at_every_0.5_eV_from_528_eV": {"r²SCAN, whole hole": "0.00 0.00 0.00 0.00 0.00 0.01 0.06 0.18 0.36 0.52 0.64 0.81 0.92 0.89 0.88 0.90 0.92 0.89 0.76 0.66 0.66 0.67 0.62 0.56 0.52 0.47 0.46 0.45 0.43 0.38 0.34 0.34 0.36 0.37 0.38 0.36 0.32 0.31 0.34 0.39 0.41"}, "peaks_in_eV_(and_Mb)": {"r²SCAN, whole hole": "534.0 (0.92), 536.0 (0.92), 544.9 (0.38)", "r²SCAN, half a hole": "536.3 (1.01), 538.2 (0.88), 544.5 (0.47)", "LAK, whole hole": "533.9 (0.96), 535.8 (0.92), 544.9 (0.38)"}, "edge_eV": {"r²SCAN, whole hole": 531.71, "r²SCAN, half a hole": 531.6, "LAK, whole hole": 531.65}, "mean_energy_eV": {"r²SCAN, whole hole": 538.47, "r²SCAN, half a hole": 538.79, "LAK, whole hole": 538.41}}, {"O": "atom 143", "neighbours_(and_how_many_O_each_metal_has)": "Ga at 1.83 Å (4 O), Zn at 2.03 Å (4 O), In at 2.10 Å (5 O)", "initial-state_shift_in_r²SCAN_eV": -0.16, "cross-section_in_Mb_at_every_0.5_eV_from_528_eV": {"r²SCAN, whole hole": "0.00 0.00 0.00 0.00 0.00 0.02 0.07 0.18 0.36 0.62 0.86 0.97 0.96 0.86 0.73 0.66 0.74 0.82 0.78 0.70 0.66 0.63 0.63 0.63 0.61 0.57 0.48 0.40 0.38 0.39 0.41 0.43 0.40 0.36 0.34 0.32 0.31 0.32 0.34 0.36 0.38"}, "peaks_in_eV_(and_Mb)": {"r²SCAN, whole hole": "533.7 (0.98), 536.5 (0.82), 543.4 (0.43)", "r²SCAN, half a hole": "533.9 (1.01), 536.6 (0.99), 540.0 (0.85), 543.1 (0.53)", "LAK, whole hole": "533.5 (0.95), 536.4 (0.76), 539.8 (0.62), 543.2 (0.43)"}, "edge_eV": {"r²SCAN, whole hole": 531.73, "r²SCAN, half a hole": 531.73, "LAK, whole hole": 531.63}, "mean_energy_eV": {"r²SCAN, whole hole": 538.43, "r²SCAN, half a hole": 538.78, "LAK, whole hole": 538.35}}, {"O": "atom 145", "neighbours_(and_how_many_O_each_metal_has)": "Zn at 1.88 Å (3 O), Zn at 1.89 Å (4 O), Zn at 2.08 Å (4 O), In at 2.17 Å (5 O)", "initial-state_shift_in_r²SCAN_eV": 0.38, "cross-section_in_Mb_at_every_0.5_eV_from_528_eV": {"r²SCAN, whole hole": "0.00 0.00 0.00 0.00 0.00 0.00 0.01 0.05 0.14 0.27 0.47 0.84 1.22 1.23 0.94 0.84 0.90 0.88 0.81 0.77 0.75 0.66 0.59 0.57 0.55 0.54 0.50 0.46 0.43 0.42 0.40 0.37 0.37 0.38 0.41 0.38 0.32 0.29 0.29 0.31 0.33"}, "peaks_in_eV_(and_Mb)": {"r²SCAN, whole hole": "534.2 (1.29), 536.1 (0.90)", "r²SCAN, half a hole": "534.3 (1.16), 537.5 (1.04), 544.7 (0.49)", "LAK, whole hole": "534.0 (1.18), 535.9 (0.88)"}, "edge_eV": {"r²SCAN, whole hole": 532.44, "r²SCAN, half a hole": 532.46, "LAK, whole hole": 532.26}, "mean_energy_eV": {"r²SCAN, whole hole": 538.57, "r²SCAN, half a hole": 538.9, "LAK, whole hole": 538.49}}, {"O": "atom 162", "neighbours_(and_how_many_O_each_metal_has)": "Ga at 1.94 Å (5 O), Zn at 1.97 Å (4 O), Zn at 2.09 Å (4 O), In at 2.16 Å (5 O)", "initial-state_shift_in_r²SCAN_eV": 0.39, "cross-section_in_Mb_at_every_0.5_eV_from_528_eV": {"r²SCAN, whole hole": "0.00 0.00 0.00 0.00 0.00 0.00 0.02 0.09 0.28 0.55 0.75 0.89 1.13 1.11 0.86 0.67 0.63 0.61 0.64 0.67 0.58 0.49 0.46 0.47 0.54 0.67 0.83 0.91 0.82 0.61 0.46 0.44 0.41 0.38 0.38 0.38 0.37 0.35 0.35 0.34 0.32"}, "peaks_in_eV_(and_Mb)": {"r²SCAN, whole hole": "534.2 (1.17), 537.4 (0.67), 541.5 (0.91)", "r²SCAN, half a hole": "534.3 (1.23), 537.2 (0.85), 541.6 (1.12)", "LAK, whole hole": "534.0 (1.11), 537.1 (0.68), 541.5 (0.85)"}, "edge_eV": {"r²SCAN, whole hole": 531.95, "r²SCAN, half a hole": 531.8, "LAK, whole hole": 531.78}, "mean_energy_eV": {"r²SCAN, whole hole": 538.84, "r²SCAN, half a hole": 539.13, "LAK, whole hole": 538.8}}, {"O": "atom 148", "neighbours_(and_how_many_O_each_metal_has)": "Zn at 1.92 Å (4 O), Zn at 2.01 Å (3 O), In at 2.07 Å (5 O), In at 2.42 Å (5 O)", "initial-state_shift_in_r²SCAN_eV": -0.32, "cross-section_in_Mb_at_every_0.5_eV_from_528_eV": {"r²SCAN, whole hole": "0.00 0.00 0.00 0.00 0.00 0.02 0.07 0.19 0.42 0.73 0.85 0.78 0.75 0.76 0.74 0.75 0.79 0.78 0.75 0.68 0.62 0.63 0.64 0.65 0.68 0.63 0.55 0.49 0.42 0.41 0.43 0.43 0.43 0.42 0.38 0.33 0.32 0.31 0.31 0.31 0.31"}, "peaks_in_eV_(and_Mb)": {"r²SCAN, whole hole": "532.9 (0.85), 536.1 (0.79), 540.0 (0.68)", "r²SCAN, half a hole": "533.5 (0.79), 536.7 (0.94), 539.7 (0.89)", "LAK, whole hole": "532.8 (0.77), 535.8 (0.77), 539.5 (0.67), 543.9 (0.43)"}, "edge_eV": {"r²SCAN, whole hole": 531.67, "r²SCAN, half a hole": 531.57, "LAK, whole hole": 531.45}, "mean_energy_eV": {"r²SCAN, whole hole": 538.51, "r²SCAN, half a hole": 538.79, "LAK, whole hole": 538.46}}], "mean_spectrum_of_those_atoms": {"cross-section_in_Mb_at_every_0.5_eV_from_528_eV": {"r²SCAN, whole hole": "0.00 0.00 0.00 0.00 0.00 0.02 0.06 0.14 0.33 0.56 0.73 0.83 0.91 0.93 0.85 0.78 0.76 0.76 0.73 0.67 0.62 0.61 0.62 0.61 0.59 0.59 0.58 0.56 0.51 0.45 0.41 0.40 0.39 0.37 0.37 0.35 0.33 0.32 0.32 0.33 0.34", "r²SCAN, half a hole": "0.00 0.00 0.00 0.00 0.01 0.04 0.09 0.18 0.33 0.50 0.64 0.77 0.90 0.93 0.89 0.87 0.87 0.89 0.89 0.83 0.77 0.75 0.76 0.76 0.75 0.74 0.73 0.72 0.65 0.58 0.54 0.51 0.49 0.47 0.44 0.41 0.39 0.38 0.38 0.38 0.38", "LAK, whole hole": "0.00 0.00 0.00 0.00 0.01 0.02 0.07 0.18 0.39 0.60 0.74 0.82 0.90 0.88 0.80 0.76 0.75 0.73 0.69 0.63 0.57 0.57 0.59 0.58 0.57 0.56 0.55 0.54 0.50 0.44 0.40 0.40 0.39 0.37 0.36 0.34 0.33 0.32 0.32 0.32 0.33"}, "peaks_in_eV_(and_Mb)": {"r²SCAN, whole hole": "534.3 (0.94)", "r²SCAN, half a hole": "534.4 (0.94), 536.7 (0.90)", "LAK, whole hole": "534.1 (0.90), 539.2 (0.59)"}, "edge_eV": {"r²SCAN, whole hole": 531.82, "r²SCAN, half a hole": 531.76, "LAK, whole hole": 531.68}, "mean_energy_eV": {"r²SCAN, whole hole": 538.57, "r²SCAN, half a hole": 538.88, "LAK, whole hole": 538.52}}, "run_times": ["r²SCAN ground state, with core levels and field gradients, in VASP (168 atoms): 1,159 s on 16 vCPUs (AMD EPYC).", "r²SCAN single point with a core hole, and its absorption at that density, in VASP, 8 runs (168 atoms): 2,152 to 3,262 s each on 16 vCPUs (AMD EPYC, Intel Xeon).", "r²SCAN single point with half a core hole, and its absorption at that density, in VASP, 8 runs (168 atoms): 1,582 to 3,493 s each on 16 vCPUs (AMD EPYC, Intel Xeon).", "LAK single point with a core hole, and its absorption at that density, in VASP, 8 runs (168 atoms): 2,028 to 4,010 s each on 16 vCPUs (AMD EPYC, Intel Xeon).", "LAK ground state, with core levels and field gradients, in VASP (168 atoms): 1,158 s on 16 vCPUs (AMD EPYC)."]}